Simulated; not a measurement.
{"material": "amorphous SiO₂/largely crystalline HfO₂ with an oxide layer of 75% Yb and 25% Ti", "family": "dipole layers between amorphous silica and largely crystalline hafnia", "design": {"dopant": "Ti", "codopant": "Yb", "share": 75}, "added_cations_1e14_per_cm2": {"Ti": 1.81, "Yb": 5.44}, "method": "Learned potentials made this structure. NEP89 quenched the two films, and PET-MAD relaxed them, and then, with every mass set to 25 u, melted the middle of the stack at 5000 K, held it at 3200 K for 4.5 ps, cooled it to 1400 K in 9 ps and then to 100 K, and relaxed it. r²SCAN in VASP at 420 eV (PAW, Γ point, dipole correction) then relaxed it for up to 12 steps, towards 0.12 eV/Å. Atoms tagged 0 stayed where the potentials put them, and those tagged 2 moved as one body. A threshold shift is the vacuum step of a blank, which is the same stack with a layer of HfO₂, less this stack's. The learned potential is poor for open 4f shells, so it melted Lu in place of Yb, and only the DFT relaxation tells the two apart. There Yb is trivalent, with its 4f electrons held in the core, so their levels are left out of the gap. Our DFT code has no PAW file of Eu, Gd or Yb with 4f in the core, so VASP calculated these cells. The undoped ones are our DFT code's.", "check_against_measurements": "This method missed its check: for six elements, differences between mean shifts were 0.32 V off, where 0.25 was allowed and predicting no change gives 0.44. That supports a large change's direction, and not its size. The other quantities are unchecked. Measured with Ti alone, in other stacks: about +0.25 V for 1 nm of its oxide (Maeng et al., Applied Physics Letters 96, 082905, 2010). No measured shift was compared for Yb.", "limits": "There is no silicon channel, gate metal or fixed charge, and the layer was put at the interface by hand. The potentials have no explicit long-range electrostatics. PET-MAD's energies favour large dipoles more than r²SCAN's do, so it probably exaggerates differences between layers. The slab's free faces can set its gap. The melt's height is fixed by an assumed volume for each oxide, which the added thickness mostly repeats.", "note": "This is one small glass. Its step scatters from glass to glass by 0.6 to 1.2 V, depending on the layer, so only the mean of many is a prediction. A state's shares are of its weight inside VASP's PAW spheres, and another division would give other shares.", "zero_of_the_shifts": "The blank only adds HfO₂ to HfO₂, which should shift nothing, yet its vacuum step lies 0.26 ± 0.05 V from that of the stack with no layer, for an unknown cause. So the zero of these shifts is unsure by about that much, and those from the blank were mostly more negative than the measured ones. This layer's mean shift is negative from the blank and positive from the stack with no layer, so the calculation doesn't show which way it moves a threshold.", "threshold_shift_of_all_cells_V": {"mean": -0.137, "standard_error": 0.068, "cells": 126, "mean_from_the_stack_with_no_layer": 0.123}, "r2SCAN": {"vacuum_step_hafnia_less_silica_eV": -1.509, "slab_gap_eV": 3.085, "highest_filled_state_shares": {"O": 0.93, "Si": 0.01, "Hf": 0.05, "Yb": 0.02, "Ti": 0.0}, "lowest_empty_state_shares": {"O": 0.11, "Si": 0.01, "Hf": 0.0, "Yb": 0.05, "Ti": 0.83}, "threshold_shift_V": 0.593, "largest_force_left_eV_per_angstrom": 1.024, "dopants": {"Ti": {"effective_coordination_number": 3.92, "oxygen_bond_angstrom": 1.85, "share_of_its_oxygens_on_Si": 0.44, "share_of_its_oxygens_on_Hf": 0.22}, "Yb": {"effective_coordination_number": 5.61, "oxygen_bond_angstrom": 2.208, "share_of_its_oxygens_on_Si": 0.31, "share_of_its_oxygens_on_Hf": 0.58}}, "Si_O_Si_bridges": 43, "oxygens_on_one_Si": 10, "O_O_bonds": 0}, "structure_from_the_learned_potentials": {"cell_angstrom": [10.5, 10.5, 30.0], "elements": "O O O O O O O O O O Si O O Si O Si O Si Si Si O O Si O Si Si O O O O O O O O O Si Si Si Si O O O O Si Si Si Si O O O O O O Si O Si Si Si O Si Si O O O Si O O O O O O O O O Hf O O Hf O O O O Hf Hf O Hf Hf O O O O O O O Hf Hf Hf O O O Hf O O O O Hf O O O O O Hf Hf O O O O Hf O O O Hf Hf O O Hf Hf O O O Hf O Hf O O Hf Hf O Hf O Hf O O O O O O O O Yb O Yb Yb Yb O Ti O Yb O Yb O Ti O O O", "tags": "111111010110011001101100110001111110100000001100101011010100010101000000212212122222111121121111122112211112221212222211212122112222211111212211111111111111111111111", "positions_angstrom": [[0.078, 3.784, 13.951], [4.719, 6.891, 13.41], [9.512, 10.412, 11.352], [1.449, 0.441, 10.337], [10.066, 4.763, 11.475], [8.808, 2.585, 12.117], [4.453, 9.65, 7.261], [9.986, 0.956, 13.701], [8.537, 1.467, 6.813], [8.558, 6.796, 11.377], [3.789, 5.655, 12.611], [7.376, 3.233, 5.5], [0.946, 4.693, 7.502], [3.797, 2.577, 12.905], [5.748, 0.092, 11.049], [6.876, 3.673, 9.423], [5.668, 2.308, 7.025], [5.912, 0.372, 12.634], [1.822, 1.998, 10.704], [7.638, 4.477, 6.541], [7.567, 4.645, 10.48], [6.968, 2.114, 9.901], [7.037, 1.801, 6.285], [3.736, 7.984, 9.32], [4.685, 8.756, 17.337], [10.46, 10.333, 10.023], [4.227, 7.091, 6.914], [0.634, 2.072, 7.093], [2.06, 8.692, 7.395], [9.913, 7.573, 13.507], [4.298, 4.156, 12.854], [3.967, 5.977, 11.018], [7.502, 0.438, 12.94], [0.817, 2.487, 11.833], [8.36, 5.656, 13.966], [10.15, 5.696, 7.525], [8.514, 6.954, 12.992], [1.544, 3.213, 7.831], [5.978, 0.838, 9.672], [6.539, 0.26, 5.908], [0.088, 8.867, 9.227], [5.784, 6.479, 8.89], [7.687, 3.846, 8.039], [4.573, 2.698, 8.151], [5.743, 8.04, 12.769], [4.801, 7.03, 10.088], [0.469, 8.68, 7.645], [9.09, 5.178, 6.4], [5.713, 7.825, 11.17], [5.279, 3.87, 9.065], [5.272, 9.502, 13.275], [10.352, 9.984, 6.869], [3.277, 2.197, 11.38], [8.954, 1.012, 12.475], [9.738, 0.863, 9.0], [10.179, 3.436, 12.43], [5.798, 6.813, 7.283], [8.965, 5.482, 10.522], [4.536, 1.378, 9.106], [9.944, 0.983, 7.399], [3.575, 8.362, 7.731], [7.251, 7.914, 13.33], [6.461, 5.6, 6.454], [0.994, 10.22, 15.457], [6.073, 9.755, 7.124], [5.166, 1.697, 13.114], [9.519, 5.755, 9.018], [6.605, 8.215, 6.972], [3.15, 3.108, 7.49], [6.627, 10.364, 8.54], [1.504, 2.949, 9.418], [10.481, 7.232, 7.128], [4.666, 1.186, 22.683], [9.644, 5.53, 16.426], [1.164, 7.907, 24.073], [1.161, 9.161, 22.49], [1.12, 10.149, 18.733], [6.413, 5.322, 22.972], [6.491, 2.6, 20.683], [1.166, 6.435, 22.685], [6.412, 3.948, 24.443], [8.16, 9.163, 22.49], [9.913, 5.324, 22.972], [4.666, 2.655, 24.074], [8.384, 0.053, 15.689], [0.989, 3.848, 20.409], [6.328, 1.144, 19.25], [9.872, 5.08, 20.827], [8.163, 6.438, 22.682], [1.486, 2.106, 19.547], [6.352, 7.743, 20.402], [1.167, 3.91, 22.493], [6.424, 5.108, 20.806], [4.512, 9.951, 18.535], [1.167, 8.83, 20.354], [10.07, 1.145, 19.179], [7.935, 9.184, 17.089], [2.915, 1.508, 24.5], [2.913, 3.949, 24.451], [9.972, 10.295, 20.831], [8.174, 3.749, 20.367], [9.909, 1.509, 24.5], [2.916, 6.759, 24.5], [9.828, 2.574, 20.578], [8.397, 10.19, 18.818], [6.462, 6.233, 18.845], [4.616, 7.522, 18.444], [6.413, 9.199, 24.448], [8.164, 1.191, 22.674], [4.664, 6.438, 22.681], [1.276, 7.555, 18.667], [9.911, 0.073, 22.973], [4.824, 3.798, 20.409], [6.412, 6.756, 24.499], [9.914, 6.759, 24.498], [4.67, 9.162, 22.488], [4.661, 3.91, 22.491], [2.913, 0.073, 22.972], [4.777, 4.982, 18.816], [8.092, 2.232, 18.792], [1.163, 1.186, 22.689], [4.582, 8.815, 20.414], [4.665, 7.907, 24.072], [8.04, 7.661, 18.575], [2.914, 9.2, 24.441], [8.164, 2.657, 24.069], [2.874, 0.953, 18.705], [6.356, 10.269, 20.737], [8.164, 3.915, 22.487], [6.418, 1.506, 24.497], [8.163, 7.907, 24.074], [9.912, 3.95, 24.444], [6.416, 0.07, 22.972], [2.922, 4.722, 20.782], [6.736, 6.027, 16.779], [8.154, 1.82, 16.665], [8.208, 8.809, 20.367], [3.474, 8.705, 16.296], [1.164, 2.659, 24.077], [1.645, 7.022, 15.673], [2.914, 5.321, 22.977], [9.909, 9.2, 24.445], [9.904, 7.765, 20.421], [2.965, 10.245, 20.756], [6.525, 0.853, 17.308], [7.644, 3.432, 15.733], [2.249, 8.754, 13.544], [2.575, 1.452, 16.938], [6.084, 8.71, 16.599], [9.912, 6.28, 18.617], [4.476, 2.089, 19.315], [0.311, 5.835, 14.546], [1.276, 8.796, 16.904], [1.206, 1.761, 15.313], [2.74, 2.318, 14.039], [7.968, 5.199, 15.8], [1.125, 4.917, 18.761], [9.879, 9.517, 14.501], [9.65, 8.386, 16.451], [2.89, 6.134, 19.036], [2.957, 7.644, 20.602], [2.97, 7.662, 14.508], [2.42, 5.988, 13.396], [10.106, 1.747, 17.204], [8.101, 5.006, 18.824]]}, "structure_after_r2SCAN": {"cell_angstrom": [10.5, 10.5, 30.0], "elements": "O O O O O O O O O O Si O O Si O Si O Si Si Si O O Si O Si Si O O O O O O O O O Si Si Si Si O O O O Si Si Si Si O O O O O O Si O Si Si Si O Si Si O O O Si O O O O O O O O O Hf O O Hf O O O O Hf Hf O Hf Hf O O O O O O O Hf Hf Hf O O O Hf O O O O Hf O O O O O Hf Hf O O O O Hf O O O Hf Hf O O Hf Hf O O O Hf O Hf O O Hf Hf O Hf O Hf O O O O O O O O Yb O Yb Yb Yb O Ti O Yb O Yb O Ti O O O", "tags": "111111010110011001101100110001111110100000001100101011010100010101000000212212122222111121121111122112211112221212222211212122112222211111212211111111111111111111111", "positions_angstrom": [[0.078, 3.791, 13.94], [4.794, 6.702, 13.361], [9.548, 10.374, 11.389], [1.447, 0.425, 10.334], [10.031, 4.707, 11.448], [8.808, 2.508, 12.218], [4.453, 9.65, 7.261], [10.068, 0.842, 13.748], [8.537, 1.467, 6.813], [8.503, 6.771, 11.333], [3.907, 5.462, 12.502], [7.376, 3.233, 5.5], [0.946, 4.693, 7.502], [3.838, 2.483, 12.889], [5.791, 0.061, 11.043], [6.876, 3.673, 9.423], [5.668, 2.308, 7.025], [5.939, 0.255, 12.642], [1.817, 1.987, 10.699], [7.638, 4.477, 6.541], [7.554, 4.631, 10.486], [6.966, 2.114, 9.893], [7.037, 1.801, 6.285], [3.736, 7.984, 9.32], [5.026, 8.294, 17.17], [10.451, 10.327, 10.025], [4.227, 7.091, 6.914], [0.634, 2.072, 7.093], [2.06, 8.692, 7.395], [9.943, 7.364, 13.4], [4.511, 4.006, 12.741], [3.998, 5.898, 10.94], [7.517, 0.352, 12.986], [0.806, 2.468, 11.82], [8.343, 5.451, 13.866], [10.15, 5.696, 7.525], [8.514, 6.798, 12.961], [1.544, 3.213, 7.831], [5.978, 0.838, 9.672], [6.539, 0.26, 5.908], [0.088, 8.867, 9.227], [5.784, 6.479, 8.89], [7.687, 3.846, 8.039], [4.573, 2.698, 8.151], [5.795, 7.917, 12.771], [4.803, 7.018, 10.068], [0.469, 8.68, 7.645], [9.09, 5.178, 6.4], [5.717, 7.771, 11.171], [5.279, 3.87, 9.065], [5.286, 9.37, 13.247], [10.352, 9.984, 6.869], [3.277, 2.137, 11.373], [8.98, 0.935, 12.566], [9.738, 0.863, 9.0], [10.168, 3.408, 12.434], [5.798, 6.813, 7.283], [8.955, 5.461, 10.506], [4.536, 1.378, 9.106], [9.944, 0.983, 7.399], [3.575, 8.362, 7.731], [7.27, 7.759, 13.374], [6.461, 5.6, 6.454], [1.177, 10.136, 15.649], [6.073, 9.755, 7.124], [5.132, 1.523, 13.164], [9.519, 5.755, 9.018], [6.605, 8.215, 6.972], [3.15, 3.108, 7.49], [6.627, 10.364, 8.54], [1.504, 2.949, 9.418], [10.481, 7.232, 7.128], [4.94, 0.564, 22.451], [9.712, 5.126, 16.333], [1.437, 7.285, 23.841], [1.435, 8.539, 22.257], [1.434, 9.64, 18.501], [6.686, 4.701, 22.74], [6.705, 2.067, 20.489], [1.44, 5.814, 22.453], [6.686, 3.326, 24.21], [8.434, 8.541, 22.258], [10.187, 4.702, 22.74], [4.939, 2.034, 23.842], [8.707, -0.473, 15.614], [1.264, 3.284, 20.197], [6.5, 0.626, 19.069], [10.14, 4.511, 20.596], [8.437, 5.816, 22.45], [1.75, 1.506, 19.474], [6.629, 7.208, 20.148], [1.44, 3.288, 22.261], [6.678, 4.558, 20.61], [4.786, 9.474, 18.358], [1.443, 8.285, 20.121], [10.332, 0.618, 18.996], [8.401, 8.459, 16.794], [3.189, 0.886, 24.268], [3.187, 3.327, 24.219], [10.218, 9.728, 20.604], [8.412, 3.148, 20.158], [10.182, 0.887, 24.268], [3.189, 6.137, 24.268], [10.092, 2.03, 20.374], [8.798, 9.567, 18.442], [6.715, 5.677, 18.66], [4.879, 7.027, 18.223], [6.686, 8.577, 24.216], [8.438, 0.569, 22.442], [4.937, 5.816, 22.449], [1.494, 7.06, 18.452], [10.185, -0.549, 22.741], [5.066, 3.291, 20.199], [6.686, 6.135, 24.267], [10.187, 6.137, 24.266], [4.943, 8.54, 22.256], [4.934, 3.289, 22.259], [3.187, -0.549, 22.74], [5.033, 4.472, 18.615], [8.327, 1.58, 18.702], [1.436, 0.564, 22.457], [4.83, 8.24, 20.191], [4.939, 7.285, 23.84], [8.357, 7.059, 18.35], [3.187, 8.578, 24.209], [8.437, 2.035, 23.837], [3.136, 0.483, 18.512], [6.689, 9.7, 20.499], [8.437, 3.293, 22.255], [6.692, 0.884, 24.265], [8.436, 7.286, 23.842], [10.186, 3.329, 24.212], [6.689, -0.551, 22.74], [3.177, 4.184, 20.556], [6.859, 5.481, 16.614], [8.354, 1.269, 16.539], [8.49, 8.275, 20.1], [3.792, 8.286, 16.13], [1.437, 2.037, 23.845], [2.184, 6.146, 15.943], [3.188, 4.699, 22.745], [10.182, 8.578, 24.213], [10.168, 7.226, 20.228], [3.238, 9.653, 20.564], [6.611, 0.545, 17.123], [7.907, 2.876, 15.559], [1.862, 8.121, 14.155], [2.875, 1.433, 16.922], [6.44, 8.272, 16.464], [10.165, 5.674, 18.544], [4.672, 1.571, 19.217], [0.374, 5.77, 14.616], [1.557, 8.352, 16.699], [1.382, 1.625, 15.451], [2.752, 2.369, 14.02], [8.094, 4.678, 15.611], [1.388, 4.345, 18.547], [10.398, 9.324, 14.268], [10.114, 7.767, 16.033], [3.123, 5.59, 18.719], [3.217, 7.072, 20.341], [3.126, 7.04, 14.664], [2.529, 5.674, 13.303], [10.315, 1.455, 17.142], [8.317, 4.422, 18.644]]}, "run_times": ["melt and quench of 2 cells with the learned potential PET-MAD, 64 runs (165 atoms): 2,220 to 6,643 s each on 4 vCPUs (AMD EPYC, Intel Xeon).", "r²SCAN relaxation in VASP, 127 runs (165 atoms): 1,233 to 15,288 s each on 16 vCPUs (AMD EPYC, Intel Xeon).", "HSE06 single point in VASP, 4 runs (165 atoms): 1,239 to 1,842 s each on 16 vCPUs (AMD EPYC, Intel Xeon)."]}